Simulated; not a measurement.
{"formula": "Ba3Sr3Sb2N2", "space_group": "P6_3/mmc", "property": "Mössbauer parameters", "of": {"nucleus": "121Sb"}, "method": {"name": "r²SCAN+rVV10", "program": "dft", "known_error": "In our tests its isomer shifts missed 16 measured ones by 0.5 mm/s on average, and its quadrupole couplings missed 83 measured ones of various elements, three of them Sb's, by 10% in the median."}, "notes": ["The parameters are for atoms at rest. Velocities are for the γ ray of 37.13 keV. The coupling is eQVzz, for the ground level's tabulated quadrupole moment Q of −543 mb (Stone, IAEA, INDC(NDS)-0833, 2021). A site's number counts its element's sites in the structure's order.", "The isomer shift is against InSb, from the density at the nucleus by a straight line that is fitted to the measured shifts of 16 sites. In our tests that line put InSb itself at +0.47 mm/s, and not at zero. How well it ranks similar crystals hasn't been tested.", "Spin–orbit coupling is left out, which can move the gradients at and beside Sb. In our tests it moved some heavy elements' by next to nothing, and Bi's in Bi₂Se₃ by over half.", "The remaining notes are on the crystal's structure and ground state.", "Without spin–orbit coupling, a narrow gap in r²SCAN+rVV10 of a compound of Sb, Te, Hg or Tl can be too wide as well as too narrow."], "values": {"sites": {"Sb1": {"isomer_shift_mm_per_s": 1.39, "quadrupole_coupling_mm_per_s": 3.16, "Vzz_1e21_V_per_m2": -7.21, "asymmetry": 0, "Vzz_axis": "along c"}, "Sb2": {"isomer_shift_mm_per_s": 1.39, "quadrupole_coupling_mm_per_s": -4.11, "Vzz_1e21_V_per_m2": 9.37, "asymmetry": 0, "Vzz_axis": "along c"}}, "mean_isomer_shift_mm_per_s": 1.39}, "structure": {"cell": {"a": 7.428, "c": 12.553}, "sites": [["Ba", "6h", 0.8277, 0.6554, 0.25], ["Sr", "6g", 0.5, 0, 0], ["Sb", "2a", 0, 0, 0], ["Sb", "2c", "1/3", "2/3", 0.25], ["N", "4f", "1/3", "2/3", 0.6147]], "relaxed_in": "r²SCAN+rVV10", "starting_structure": "a calculated one from the Materials Project"}, "ground_state": {"method": "r²SCAN+rVV10", "program": "dft", "energy_above_hull_meV_per_atom": 12, "magnetic_order": "none"}, "notes_on_the_results": {"notes": ["By Löwdin's projections, Sb1's valence shell holds 1.52 s and 3.99 p electrons, of which the p orbital along the axis of Vzz holds 1.36 electrons, and the two across it 1.31 each on average; Sb2's valence shell holds 1.50 s and 3.93 p electrons, of which the p orbital along the axis of Vzz holds 1.30 electrons, and the two across it 1.32 each on average. These counts move charge from anions to cations, so they compare only between sites with like neighbours, and to about 0.03 electron. In our tests an imbalance of under 0.2 electron followed the gradient poorly. In a few test crystals an s electron was worth about −19 mm/s of shift, and a p electron +1."]}, "run_times": {"this_property": ["r²SCAN+rVV10 single point with electric field gradients (20 atoms, 75 k-points): 24 s on 4 vCPUs (AMD EPYC).", "r²SCAN+rVV10 single point (20 atoms, 75 k-points): 31 s on 4 vCPUs (AMD EPYC).", "Together these used 3.7 vCPU-minutes."]}}